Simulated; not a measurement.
{"formula": "Cu2ZnTeO6", "space_group": "C2/c", "property": "altermagnetism and spin splitting", "method": {"name": "r²SCAN+U (U = 3 eV on Cu)", "program": "dft", "known_error": "Its classing of a given order agreed with a second analysis for all 137 antiferromagnets in our tests, and r²SCAN overstated the largest splitting by 40% in the one metal that we set against photoemission (Yang et al., arXiv:2405.12575)."}, "notes": ["These values belong to the calculated collinear order, which may well not be the real one, and another order would have others.", "The remaining notes are on the crystal's structure and ground state.", "In our tests on ten oxides and oxychlorides of divalent Cu, the gap in r²SCAN with a U missed measured ones by 0.4 eV on average, and was from 1.0 too narrow to 0.4 too wide.", "r²SCAN+U can choose the wrong magnetic order, or give one to a crystal that really has none."], "caution": "Some of these results are doubtful; see the notes after them.", "values": {"is_altermagnet": true, "largest_spin_moment_within_a_sphere_μB": 0.68, "wave_type": "d", "mean_splitting_in_the_top_1_eV_of_filled_states_eV": 0.05, "mean_splitting_in_the_bottom_1_eV_of_empty_states_eV": 0.06, "largest_splitting_in_those_filled_states_eV": 0.231, "is_clearly_below_other_sorts_of_order": false, "best_other_order_less_best_altermagnet_meV_per_magnetic_atom": 0.0}, "structure": {"cell": {"a": 9.777, "b": 7.596, "c": 7.013, "beta": 105.1}, "sites": [["Cu", "8f", 0.1711, -0.008, 0.0693], ["Zn", "4e", 0, 0.347, 0.25], ["Te", "4e", 0, 0.7415, 0.25], ["O", "8f", -0.0207, 0.2058, 0.0156], ["O", "8f", 0.131, 0.449, 0.8188], ["O", "8f", 0.1539, 0.0901, 0.8164]], "relaxed_in": "r²SCAN+U (U = 3 eV on Cu)", "starting_structure": "a calculated one from the Alexandria database"}, "ground_state": {"method": "r²SCAN+U", "program": "dft", "energy_above_hull_meV_per_atom": 48, "magnetic_order": "antiferromagnetic"}, "notes_on_the_results": {"notes": ["In the calculated order, spins are parallel out to 3.23 Å, and opposed in all of the Cu–Cu pairs at 3.51 Å and in none at 4.20 Å. The real crystal's pattern can be another.", "It is an altermagnet, of d-wave type. No translation or inversion takes one spin's atoms to the other's, but a twofold rotation does. So the two spins' bands are split, with a sign that changes across two surfaces through Γ. Of the orders that were searched, the best that isn't an altermagnet lies within 0.5 meV per Cu of it, which is too close to rank. That compares the best order of each sort on the structure and k-points of the search's rougher runs, and so leaves out what each gains by relaxing. An order that alternates from cell to cell is no altermagnet. For each of the 5 distinct ways to double the cell, the one that is most like this order was also run, with no atom moved from this order's own relaxed structure. The lowest of those, which alternates across the (100) planes, lies within 0.5 meV per Cu of it, which is too close to rank. The energy that is given for the best other order counts the lowest of the doubled cells too.", "The splittings leave out spin–orbit coupling, and are between each band and the same band of the other spin at its k-point. A mean splitting is over a mesh of 251 k-points that is skewed to keep off the planes where symmetry allows no splitting. The largest splitting found in the top 1 eV of the filled states is 0.23 eV, between −0.59 and −0.36 eV from the valence top, at a point near k = (0.08, 0.31, −0.29). Bands are paired in order of energy, which understates a splitting where they cross. Here k is in the reciprocal axes of the conventional cell.", "The remaining notes are on the crystal's structure and ground state.", "The crystal's relaxation moved far from the starting structure."]}, "run_times": {"this_property": ["r²SCAN+U single point with band energies (20 atoms, 160 k-points, bands at 125 k-points, spin-polarised): 46 s on 16 vCPUs (AMD EPYC).", "r²SCAN+U single point, 6 runs (spin-polarised): from 26 s (20 atoms, 96 k-points) to 67 s (40 atoms, 48 k-points) on 16 vCPUs (AMD EPYC), summing to 4.0 min.", "Together these used 76 vCPU-minutes."]}}